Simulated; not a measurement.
{"formula": "La2Rh4SnP3", "space_group": "P-4m2", "property": "plasma frequency and Fermi velocity", "method": {"name": "r²SCAN", "program": "The DFT code and BoltzTraP2 26.3.1", "known_error": "In our tests on 28 metals, its plasma frequencies missed the measured ones by 13% in the median and were mostly too high, most of all in the magnets Fe and FeSn, at 1.7 and 2.6 times the measured."}, "notes": ["BoltzTraP2 interpolated the bands from 720 irreducible k-points. The sums over the Fermi surface are at 300 K, without spin–orbit coupling. The plasma frequency is Drude's, unscreened. All electrons are taken to have one mean free path λ, which isn't calculated. Correlations that make electrons heavier are left out."], "structure": {"cell": {"a": 4.158, "c": 10.419}, "sites": [["La", "2g", 0, 0.5, 0.2407], ["Rh", "1a", 0, 0, 0], ["Rh", "1b", 0.5, 0.5, 0], ["Rh", "2g", 0, 0.5, 0.6488], ["Sn", "1c", 0.5, 0.5, 0.5], ["P", "1d", 0, 0, 0.5], ["P", "2g", 0, 0.5, 0.8724]], "relaxed_in": "r²SCAN", "starting_structure": "a calculated one from the Alexandria database"}, "values": {"plasma_frequency_eV": 3.52, "rms_fermi_velocity_1e5_m_per_s": 3.51, "resistivity_times_mean_free_path_1e-16_ohm_m2": 14.9, "lowest_plasma_frequency_eV": 2.85, "highest_plasma_frequency_eV": 3.8, "resistivity_times_mean_free_path_along_best_axis_1e-16_ohm_m2": 13.0, "resistivity_times_mean_free_path_along_worst_axis_1e-16_ohm_m2": 21.0}, "ground_state": {"method": "r²SCAN", "program": "dft", "energy_above_hull_meV_per_atom": 113, "magnetic_order": "none"}, "notes_on_the_results": {"notes": ["The plasma frequency is 3.80 eV in the ab plane and 2.85 along c, with a root mean square of 3.52. On their own k-mesh, these sums have 0.69 states per eV and atom at the Fermi level.", "The resistivity times λ is 13.0 × 10⁻¹⁶ Ω m² in the ab plane and 21.0 along c, with a harmonic mean of 14.9."]}, "run_times": {"this_property": ["r²SCAN single point with band energies (10 atoms, 256 k-points, bands at 50 k-points): 24 s on 4 vCPUs (Intel Xeon).", "r²SCAN single point with band energies, 6 runs (10 atoms, 256 k-points): from 13 s (bands at 288 k-points) to 29 s (bands at 320 k-points) on 16 vCPUs, summing to 1.8 min.", "BoltzTraP2, band interpolation and Boltzmann transport, 4 runs (10 atoms, 7 bands): from 3 s (50 irreducible k-points) to 6 s (720 irreducible k-points) on 4 vCPUs (AMD EPYC), summing to 18 s.", "Together these used 32 vCPU-minutes."]}}